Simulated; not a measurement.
{"series": "A free film of polar orthorhombic (Pca2₁) HfO2 with (001) faces, 2 layers of cations thick, at its crystal's own lattice, with 2 × (H2O taken up) on each face of the cell", "what_changes": "what cancels the polarisation's bound charge", "about": "These values are gathered from the members' own records, and the series may have further members that aren't given here. A pair of members is compared in the methods that have both. The methods disagree on it if two put it in opposite orders, each by more than any stated margin, and it's otherwise too close to tell if one is within that margin. Signs are counted likewise. A percentage is null where the mean size is within the margin. Agreement between methods doesn't show that they're right.", "quantities": [{"quantity": "the film's energy over the compound's usual crystal, against free H2O at 0 K, in meV per cation", "methods_and_checks": [{"for": ["nothing"], "about": "Single points, in VASP unless another code is named, on r²SCAN+rVV10 structures that the learned potential PET-MAD searched, at 0 K with static nuclei. One-shot HSE06 is HSE06's energy and levels on r²SCAN+rVV10's orbitals, without self-consistency. r²SCAN+rVV10's adsorption energies of water, with no vibrations, against 10 heats measured on oxides' powders: 39% off on average (our mark is 25%), and 10 are too large in size; the changes between them are 59% off (mark 50%), and 26 of 33 go the right way. This missed our marks. r²SCAN+rVV10's adsorption energies of water and ammonia, with no vibrations, against 6 from thermal desorption off single faces of TiO2 and MgO: 24% off on average (our mark is 25%), and 5 are too large in size; the changes between them are 40% off (mark 50%), and 6 of 6 go the right way. This met our marks. r²SCAN+rVV10's surface energies with water, against 7 measured on powders: 62% off on average (our mark is 25%), and 0 are too large in size; the changes between them are 92% off (mark 50%), and 13 of 17 go the right way. This missed our marks. A search with twice the effort, from another seed, found a lower form, by over 0.02 J/m², in 3 of 34 films with an ending or moved ions that keep their phase. The largest gain was 0.09 J/m², or 8% of their mean surface energy. The records give the forms so found, but a film with no such start may have missed as much."}, {"for": ["1 × (H⁺ taken off on the polarisation's positive face and H⁺ added on its negative one)"], "about": "Single points, in VASP unless another code is named, on r²SCAN+rVV10 structures that the learned potential PET-MAD searched, at 0 K with static nuclei. One-shot HSE06 is HSE06's energy and levels on r²SCAN+rVV10's orbitals, without self-consistency. It hasn't been checked against measurements. A search with twice the effort, from another seed, found a lower form, by over 0.02 J/m², in 3 of 34 films with an ending or moved ions that keep their phase. The largest gain was 0.09 J/m², or 8% of their mean surface energy. The records give the forms so found, but a film with no such start may have missed as much."}], "members": [{"member": "nothing", "note": "A film that we count as having left this phase is 0.13 J/m² lower in r²SCAN+rVV10. Its faces have over 11 μC/cm² of uncancelled charge. Any faces with which it leaves its phase are passed over, so its faces needn't be those that it has at other thicknesses. Its polar shift is only rough, and can be off by up to 40% of the crystal's. It's taken from its middle cations' bonded anions alone, as the film is too thin or too rearranged for their whole cages.", "r²SCAN+rVV10": 1.9, "r²SCAN": -6.4, "PBEsol": -49.4, "LDA": -335.8, "one-shot HSE06": 116.4, "HSE06": 112.6}, {"member": "1 × (H⁺ taken off on the polarisation's positive face and H⁺ added on its negative one)", "note": "Its polar shift is only rough, and can be off by up to 40% of the crystal's. It's taken from its middle cations' bonded anions alone, as the film is too thin or too rearranged for their whole cages.", "r²SCAN+rVV10": -101.7, "r²SCAN": -116.0, "PBEsol": -158.2, "LDA": -430.2, "one-shot HSE06": -5.0, "HSE06": -8.9}], "agreement": {"margin": 3.0, "all methods": {"on_each_member's_sign": {"agree": 1, "disagree": 1}, "on_each_pair's_order": {"agree": 1, "disagree": 0}}, "r²SCAN against r²SCAN+rVV10": {"on_each_member's_sign": {"agree": 1, "disagree": 0, "too_close_to_tell": 1}, "on_each_pair's_order": {"agree": 1, "disagree": 0}, "mean_difference": -11.3, "mean_absolute_difference_as_percent_of_the_mean_size": 21.8, "mean_absolute_difference_in_changes_between_members_as_percent_of_their_mean_size": 5.8}, "PBEsol against r²SCAN+rVV10": {"on_each_member's_sign": {"agree": 1, "disagree": 0, "too_close_to_tell": 1}, "on_each_pair's_order": {"agree": 1, "disagree": 0}, "mean_difference": -53.9, "mean_absolute_difference_as_percent_of_the_mean_size": 104.1, "mean_absolute_difference_in_changes_between_members_as_percent_of_their_mean_size": 5.0}, "LDA against r²SCAN+rVV10": {"on_each_member's_sign": {"agree": 1, "disagree": 0, "too_close_to_tell": 1}, "on_each_pair's_order": {"agree": 1, "disagree": 0}, "mean_difference": -333.0, "mean_absolute_difference_as_percent_of_the_mean_size": 643.1, "mean_absolute_difference_in_changes_between_members_as_percent_of_their_mean_size": 8.9}, "one-shot HSE06 against r²SCAN+rVV10": {"on_each_member's_sign": {"agree": 1, "disagree": 0, "too_close_to_tell": 1}, "on_each_pair's_order": {"agree": 1, "disagree": 0}, "mean_difference": 106.0, "mean_absolute_difference_as_percent_of_the_mean_size": 203.9, "mean_absolute_difference_in_changes_between_members_as_percent_of_their_mean_size": 17.2}, "HSE06 against r²SCAN+rVV10": {"on_each_member's_sign": {"agree": 1, "disagree": 0, "too_close_to_tell": 1}, "on_each_pair's_order": {"agree": 1, "disagree": 0}, "mean_difference": 102.0, "mean_absolute_difference_as_percent_of_the_mean_size": 196.4, "mean_absolute_difference_in_changes_between_members_as_percent_of_their_mean_size": 17.3}}}, {"quantity": "the film's gap, in eV", "methods_and_checks": ["Single points, in VASP unless another code is named, on r²SCAN+rVV10 structures that the learned potential PET-MAD searched, at 0 K with static nuclei. One-shot HSE06 is HSE06's energy and levels on r²SCAN+rVV10's orbitals, without self-consistency. The crystals' ionisation energies in HSE06, one-shot or self-consistent, against 9 from photoemission on oxides and GaN: 7% off on average (our mark is 10%), and 3 are too large in size; the changes between them are 71% off (mark 50%), and 24 of 27 go the right way. This missed our marks. A search with twice the effort, from another seed, found a lower form, by over 0.02 J/m², in 3 of 34 films with an ending or moved ions that keep their phase. The largest gain was 0.09 J/m², or 8% of their mean surface energy. The records give the forms so found, but a film with no such start may have missed as much. With hydrogen on the faces, the levels depend on which of several nearly tied arrangements is lowest. In 33 of our first 94 watered films with several forms, those within 0.1 eV of each other differed by over 0.5 eV in the vacuum's step, and by up to 1.9 eV, or 30% of an ionisation energy. One-shot gaps are wider than self-consistent ones by 10% in TiO2, 32% in CeO2, and within 5% of them in our other compounds that had both."], "members": [{"member": "nothing", "note": "A film that we count as having left this phase is 0.13 J/m² lower in r²SCAN+rVV10. Its faces have over 11 μC/cm² of uncancelled charge. Any faces with which it leaves its phase are passed over, so its faces needn't be those that it has at other thicknesses. Its polar shift is only rough, and can be off by up to 40% of the crystal's. It's taken from its middle cations' bonded anions alone, as the film is too thin or too rearranged for their whole cages.", "r²SCAN+rVV10": 4.65, "one-shot HSE06": 5.43, "HSE06": 5.34}, {"member": "1 × (H⁺ taken off on the polarisation's positive face and H⁺ added on its negative one)", "note": "Its polar shift is only rough, and can be off by up to 40% of the crystal's. It's taken from its middle cations' bonded anions alone, as the film is too thin or too rearranged for their whole cages.", "r²SCAN+rVV10": 5.03, "one-shot HSE06": 5.99, "HSE06": 5.94}], "agreement": {"margin": 0.05, "all methods": {"on_each_member's_sign": {"agree": 2, "disagree": 0}, "on_each_pair's_order": {"agree": 1, "disagree": 0}}, "one-shot HSE06 against r²SCAN+rVV10": {"on_each_member's_sign": {"agree": 2, "disagree": 0}, "on_each_pair's_order": {"agree": 1, "disagree": 0}, "mean_difference": 0.87, "mean_absolute_difference_as_percent_of_the_mean_size": 18.0, "mean_absolute_difference_in_changes_between_members_as_percent_of_their_mean_size": 47.4}, "HSE06 against r²SCAN+rVV10": {"on_each_member's_sign": {"agree": 2, "disagree": 0}, "on_each_pair's_order": {"agree": 1, "disagree": 0}, "mean_difference": 0.8, "mean_absolute_difference_as_percent_of_the_mean_size": 16.5, "mean_absolute_difference_in_changes_between_members_as_percent_of_their_mean_size": 57.9}}}, {"quantity": "the vacuum's level beside the polarisation's negative face, over that beside its positive one, in eV", "methods_and_checks": ["Single points, in VASP unless another code is named, on r²SCAN+rVV10 structures that the learned potential PET-MAD searched, at 0 K with static nuclei. One-shot HSE06 is HSE06's energy and levels on r²SCAN+rVV10's orbitals, without self-consistency. It hasn't been checked against measurements. A search with twice the effort, from another seed, found a lower form, by over 0.02 J/m², in 3 of 34 films with an ending or moved ions that keep their phase. The largest gain was 0.09 J/m², or 8% of their mean surface energy. The records give the forms so found, but a film with no such start may have missed as much. With hydrogen on the faces, the levels depend on which of several nearly tied arrangements is lowest. In 33 of our first 94 watered films with several forms, those within 0.1 eV of each other differed by over 0.5 eV in the vacuum's step, and by up to 1.9 eV, or 30% of an ionisation energy."], "members": [{"member": "nothing", "note": "A film that we count as having left this phase is 0.13 J/m² lower in r²SCAN+rVV10. Its faces have over 11 μC/cm² of uncancelled charge. Any faces with which it leaves its phase are passed over, so its faces needn't be those that it has at other thicknesses. Its polar shift is only rough, and can be off by up to 40% of the crystal's. It's taken from its middle cations' bonded anions alone, as the film is too thin or too rearranged for their whole cages.", "r²SCAN+rVV10": 0.39, "r²SCAN": 0.39, "PBEsol": 0.32, "LDA": 0.31}, {"member": "1 × (H⁺ taken off on the polarisation's positive face and H⁺ added on its negative one)", "note": "Its polar shift is only rough, and can be off by up to 40% of the crystal's. It's taken from its middle cations' bonded anions alone, as the film is too thin or too rearranged for their whole cages.", "r²SCAN+rVV10": 0.15, "r²SCAN": 0.16, "PBEsol": 0.16, "LDA": 0.16}], "agreement": {"margin": 0.05, "all methods": {"on_each_member's_sign": {"agree": 2, "disagree": 0}, "on_each_pair's_order": {"agree": 1, "disagree": 0}}, "r²SCAN against r²SCAN+rVV10": {"on_each_member's_sign": {"agree": 2, "disagree": 0}, "on_each_pair's_order": {"agree": 1, "disagree": 0}, "mean_difference": 0.005, "mean_absolute_difference_as_percent_of_the_mean_size": 1.9, "mean_absolute_difference_in_changes_between_members_as_percent_of_their_mean_size": 4.2}, "PBEsol against r²SCAN+rVV10": {"on_each_member's_sign": {"agree": 2, "disagree": 0}, "on_each_pair's_order": {"agree": 1, "disagree": 0}, "mean_difference": -0.03, "mean_absolute_difference_as_percent_of_the_mean_size": 14.8, "mean_absolute_difference_in_changes_between_members_as_percent_of_their_mean_size": 33.3}, "LDA against r²SCAN+rVV10": {"on_each_member's_sign": {"agree": 2, "disagree": 0}, "on_each_pair's_order": {"agree": 1, "disagree": 0}, "mean_difference": -0.035, "mean_absolute_difference_as_percent_of_the_mean_size": 16.7, "mean_absolute_difference_in_changes_between_members_as_percent_of_their_mean_size": 37.5}}}, {"quantity": "the polar shift in the film's middle, as a percentage of the crystal's", "methods_and_checks": ["Single points, in VASP unless another code is named, on r²SCAN+rVV10 structures that the learned potential PET-MAD searched, at 0 K with static nuclei. One-shot HSE06 is HSE06's energy and levels on r²SCAN+rVV10's orbitals, without self-consistency. It hasn't been checked against measurements. A search with twice the effort, from another seed, found a lower form, by over 0.02 J/m², in 3 of 34 films with an ending or moved ions that keep their phase. The largest gain was 0.09 J/m², or 8% of their mean surface energy. The records give the forms so found, but a film with no such start may have missed as much. With hydrogen on the faces, the levels depend on which of several nearly tied arrangements is lowest. In 33 of our first 94 watered films with several forms, those within 0.1 eV of each other differed by over 0.5 eV in the vacuum's step, and by up to 1.9 eV, or 30% of an ionisation energy."], "members": [{"member": "nothing", "note": "A film that we count as having left this phase is 0.13 J/m² lower in r²SCAN+rVV10. Its faces have over 11 μC/cm² of uncancelled charge. Any faces with which it leaves its phase are passed over, so its faces needn't be those that it has at other thicknesses. Its polar shift is only rough, and can be off by up to 40% of the crystal's. It's taken from its middle cations' bonded anions alone, as the film is too thin or too rearranged for their whole cages."}, {"member": "1 × (H⁺ taken off on the polarisation's positive face and H⁺ added on its negative one)", "note": "Its polar shift is only rough, and can be off by up to 40% of the crystal's. It's taken from its middle cations' bonded anions alone, as the film is too thin or too rearranged for their whole cages."}]}]}